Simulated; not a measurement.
{"formula": "MoB3", "space_group": "R-3m", "property": "electric field gradients and quadrupole couplings", "method": {"name": "r²SCAN", "program": "dft", "known_error": "In our tests on 74 crystals, 83 quadrupole couplings of various elements lay typically 10% from the measured ones, and within 25% four times in five, though small ones can be far off."}, "notes": ["The gradients are for atoms at rest. Vzz is the tensor's principal value of largest size. A coupling is the size of eQVzz/h, for the isotope's tabulated quadrupole moment Q (Stone, IAEA, INDC(NDS)-0833, 2021)."], "caution": "Some of these results are doubtful; see the notes after them.", "values": {"sites": {"Mo": {"Vzz_1e21_V_per_m2": 3.91, "asymmetry": 0.0, "isotope": "95Mo", "quadrupole_coupling_size_MHz": 2.08, "highest_NQR_line_MHz": 0.624}, "B": {"Vzz_1e21_V_per_m2": 0.71, "asymmetry": 0.22, "Vzz_axis": "at 90° to its shortest bond (to B)", "isotope": "11B", "quadrupole_coupling_size_MHz": 0.698, "highest_NQR_line_MHz": 0.352}}}, "structure": {"cell": {"a": 5.205, "c": 9.353}, "sites": [["Mo", "6c", 0, 0, 0.1647], ["B", "18f", 0.3349, 0, 0]], "relaxed_in": "r²SCAN", "starting_structure": "a calculated one from the Materials Project"}, "ground_state": {"method": "r²SCAN", "program": "dft", "energy_above_hull_meV_per_atom": 2, "magnetic_order": "none"}, "notes_on_the_results": {"notes": ["By Löwdin's projections, B's p orbital along the axis of Vzz holds 0.83 electrons, and the two across it 0.84 each on average. These counts move charge from anions to cations, so they compare only between sites with like neighbours, and to about 0.03 electron. In our tests an imbalance of under 0.2 electron followed the gradient poorly.", "At Mo, a coarser mesh of k-points may change the gradient by up to a quarter, or by 0.04 × 10²¹ V/m² where it is small."]}, "run_times": {"this_property": ["r²SCAN single point with electric field gradients, 2 runs (8 atoms): 4 s (3,087 k-points) and 7 s (6,250 k-points) on 16 vCPUs (AMD EPYC).", "r²SCAN single point (8 atoms, 1,350 k-points): 8 s on 4 vCPUs (AMD EPYC).", "Together these used 3.5 vCPU-minutes."]}}